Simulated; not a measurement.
{"step": "H in the O vacancy → the vacancy + H on a nearby anion, in a cell of charge +1", "site": "a vacancy of O", "place": "5.8 Å into the amorphous Al₂O₃ from interface 1, the upper cation-terminated (001) face of GaAs under Al₂O₃", "stack": "Al₂O₃ on Ga-terminated GaAs(001)", "series": ["the step H in the O vacancy → the vacancy + H on a nearby anion, in a cell of charge +1, at the O vacancy of amorphous Al₂O₃ in a stack of Al₂O₃ on Ga-terminated GaAs(001), by its depth at interface 1, the upper cation-terminated (001) face of GaAs under Al₂O₃"], "model": "The clean cell has 257 atoms and is 11.3 × 11.3 Å in the plane. It repeats 18 Å of GaAs and 13 Å of amorphous Al₂O₃, with no vacuum. The cell is a periodic stack of 18 Å of GaAs(001), at its own r²SCAN lattice in the plane, and 13 Å of amorphous Al₂O₃, of about 3.2 g/cm³. The channel's two faces have 31 Ga–O and 2 Ga–H bonds. The film has just enough oxygen to close every shell. The learned potentials NEP89 and PET-MAD melted the film and cooled it over about 140 ps, with restraints that kept the faces' chosen bonds, the layers and a small dipole, and kept it from crystallising. It was chosen from several such quenches for a clean gap and a weak field in the channel, in r²SCAN. r²SCAN made and undid 24 defects in it, to let it settle, and relaxed its atoms and its period. A real interface has many local structures, and this is only one model.", "method": "Plane-wave PAW DFT in our DFT code, with waves that fade out about a cutoff of 510 eV and end at 561, the one k-point (¼, ¼, ¼) and 0.01 eV of Gaussian smearing. A model of springs sketched routes for this step, with its possible partners and the sides from which they meet. A learned potential followed those, and proposed 4 routes. The meta-GGA r²SCAN took a single point at each one's top, and relaxed the ends of the lowest 2, with all atoms free in a fixed lattice. It ran a climbing-image nudged elastic band of five inner images on 1 of them. The screened hybrid HSE06 then relaxed that route's ends and band again. The values in the double range-separated hybrid HISS are single points on HSE06's structures. A charge's periodic images are removed by this study's own solution of Komsa and Pasquarello's model for layered dielectrics. A band edge is the bulk's in the same functional, lined up by the potential in its layer. Every functional's start, top and end were solved with a search for lower electronic states. This is one step at one site of one model, and another mechanism can be lower. The energies have no vibrations, tunnelling or temperature.", "known_errors": "Against 10 measured activation energies of H₂'s reaction with dangling bonds and of the H's loss, with zero-point terms, HSE06 was 0.35 eV off on average (16% of their size). That missed our marks, but beat predicting no change between like cases. The others' mean misses were: HISS 0.36 eV (17%), r²SCAN 0.39 eV (18%). At the Si and Ge of a channel, its barriers counted from H₂ in the gas were on average 0.33 eV too low (21%), and its energies to free an H atom 0.48 eV too high (18%). Some of the measured barriers count from H₂ dissolved in the oxide, which could move that first error by 0.1 eV (6%) either way. Those are all in Si, SiGe, SiC or SiO₂, and no other material's, passivant's or step's energy was checked. In 162 cases drawn at random, a wider search from another seed found a top over 0.1 eV lower in r²SCAN for 11, by up to 1.05 eV (65% of its barrier). In 124 cases, VASP's r²SCAN barrier on the same structures differed by 0.01 eV on average (0.9%).", "notes": ["In HSE06 and r²SCAN the program warned that an end may lie above its minimum, which would make the barrier from it too low."], "conventions": "The reaction energy is the end's less the start's. Each is this route's own local minimum, with the reactants or the products side by side, and their lowest form can lie well under it. Atoms keep their numbers in the clean stack, but for added ones and the site's own H, which follow those, and z runs across the layers. Each near atom is given in one periodic image, so a bond may cross the cell's edge. An IAO charge is an atom's charge in our DFT code's intrinsic atomic orbitals. This thin cell's gap is wider than the bulk's, so it can hold a carrier on atoms that it would leave in a thick layer.", "bonds_in_HSE06": {"broken": ["Al223–H258", "Al247–H258"], "formed": ["O227–H258"]}, "barrier_eV": {"HSE06": 2.2, "HISS": 2.46, "r²SCAN": 2.22}, "reverse_barrier_eV": {"HSE06": 0.39, "HISS": 0.43, "r²SCAN": 0.28}, "reaction_energy_eV": {"HSE06": 1.81, "HISS": 2.02, "r²SCAN": 1.94}, "agreement_of_the_functionals": {"spread_of_the_barrier": "0.26 eV, or 12% of HSE06's barrier", "all_give_the_reaction_energy_one_sign": true}, "paths": {"HSE06": {"distance_along_it_angstrom": [0.0, 0.65, 1.15, 1.75, 2.53, 3.18, 3.83], "uncorrected_energy_eV": [0.0, 0.02, 0.03, 0.54, 2.2, 1.89, 1.81], "lengths_angstrom": {"Al223–H258": [1.75, 1.98, 2.24, 2.41, 2.86, 3.21, 3.58], "O227–H258": [2.62, 2.57, 2.47, 2.1, 1.23, 0.98, 0.97], "Al247–H258": [1.92, 2.13, 2.23, 2.16, 2.0, 2.2, 2.45]}}, "r²SCAN": {"distance_along_it_angstrom": [0.0, 0.65, 1.17, 2.12, 2.83, 3.4, 4.1], "uncorrected_energy_eV": [0.0, 0.01, -0.04, 0.76, 2.22, 2.03, 1.94], "lengths_angstrom": {"Al223–H258": [1.76, 2.01, 2.33, 2.48, 2.9, 3.21, 3.63], "O227–H258": [2.62, 2.56, 2.55, 2.0, 1.2, 0.99, 0.97], "Al247–H258": [1.92, 2.11, 2.25, 2.13, 2.0, 2.19, 2.47]}}}, "hydrogen's_vibrations_in_r²SCAN": {"moving_atoms_with_all_others_held": ["H258"], "harmonic_modes_per_cm": {"start": [765, 927, 1482], "top": ["1031i", 1085, 1341], "end": [578, 963, 3570]}, "zero_point_energy_to_add_eV": {"barrier": {"H": -0.046, "D": -0.033}, "reverse_barrier": {"H": -0.166, "D": -0.118}, "reaction_energy": {"H": 0.12, "D": 0.085}}}, "rates": {"about": "Estimates as (kT/h) exp(−barrier/kT), with any zero-point term above, and with no entropy or tunnelling. They are for atoms that already lie as at that end, so the supply of a reactant isn't in them. A barrier under 0.15 eV has none, nor has a path with no top between its ends, or an end that is held or that lies over a dip. The isotope ratio is from the harmonic partition functions of the modes above. An error of 0.1 eV is a factor of 18 at 125 °C, and of 6 at 400 °C.", "forward at 125 °C": {"log10_per_second": {"HSE06": -14.3, "HISS": -17.6, "r²SCAN": -14.6}, "spread_in_decades": 3.3, "rate_over_that_with_D_for_every_moving_H": 1.6}, "forward at 400 °C": {"log10_per_second": {"HSE06": -3.0, "HISS": -4.9, "r²SCAN": -3.1}, "spread_in_decades": 1.9, "rate_over_that_with_D_for_every_moving_H": 1.5}, "reverse at 125 °C": {"log10_per_second": {"HSE06": 10.1, "HISS": 9.6}, "spread_in_decades": 0.5, "rate_over_that_with_D_for_every_moving_H": 4.6}, "reverse at 400 °C": {"log10_per_second": {"HSE06": 11.5, "HISS": 11.2}, "spread_in_decades": 0.3, "rate_over_that_with_D_for_every_moving_H": 2.7}}, "electrons_in_HSE06": {"gap of GaAs, eV": 1.25, "start": {"iao_charges": {"H258": -0.27, "Al223": 1.24, "Al142": 1.4, "Al247": 1.22, "O227": -0.9}}, "top": {"iao_charges": {"H258": 0.17, "Al223": 1.13, "Al142": 1.04, "Al247": 1.23, "O227": -0.81}, "localised orbitals over the valence edge of GaAs": [{"eV": -0.89, "spin": "both", "filling": 1.0, "largest_shares": {"H258": 0.19, "O227": 0.1, "Al142": 0.09, "Al223": 0.08}}]}, "end": {"iao_charges": {"H258": 0.4, "Al223": 1.01, "Al142": 1.1, "Al247": 1.05, "O227": -0.72}, "localised orbitals over the valence edge of GaAs": [{"eV": -0.84, "spin": "both", "filling": 1.0, "largest_shares": {"Al223": 0.22, "Al142": 0.17, "Al247": 0.16, "O190": 0.08}}]}}, "ends_in_HSE06": {"start": [{"atom": "H258", "bonds_angstrom": {"Al223": 1.75, "Al247": 1.923}, "bond_angles_degrees": [144.3]}, {"atom": "Al223", "bonds_angstrom": {"H258": 1.75, "O139": 1.778, "O219": 1.833, "O209": 1.868, "O190": 1.939}}, {"atom": "Al142", "bonds_angstrom": {"O154": 1.725, "O221": 1.792, "O241": 1.792, "O190": 2.027}, "bond_angles_degrees": [83.4, 94.5, 102.8, 108.2, 111.6, 153.4]}, {"atom": "Al247", "bonds_angstrom": {"O227": 1.795, "O196": 1.858, "O198": 1.871, "O251": 1.896, "H258": 1.923, "O237": 2.153}}, {"atom": "O227", "bonds_angstrom": {"Al247": 1.795, "Al150": 1.814, "Al201": 1.946}, "bond_angles_degrees": [90.8, 122.8, 126.7]}], "end": [{"atom": "H258", "bonds_angstrom": {"O227": 0.966}}, {"atom": "Al223", "bonds_angstrom": {"O139": 1.811, "O219": 1.876, "O190": 1.903, "O209": 1.958}, "bond_angles_degrees": [80.7, 87.1, 89.7, 106.4, 106.7, 162.0]}, {"atom": "Al142", "bonds_angstrom": {"O154": 1.793, "O221": 1.835, "O241": 1.875, "O190": 2.135}, "bond_angles_degrees": [79.9, 92.6, 95.4, 103.2, 103.4, 170.4]}, {"atom": "Al247", "bonds_angstrom": {"O196": 1.856, "O198": 1.895, "O227": 1.947, "O251": 1.986, "O237": 2.118}}, {"atom": "O227", "bonds_angstrom": {"H258": 0.966, "Al247": 1.947, "Al150": 1.964, "Al201": 2.106}, "bond_angles_degrees": [87.8, 96.3, 108.6, 110.2, 122.5, 127.7]}]}, "near_atoms_in_HSE06_angstrom": {"start": {"H258": [0.72, 0.71, 1.27], "O227": [0.44, -0.44, -1.06], "Al247": [1.84, 0.3, -0.23], "Al142": [-0.89, -1.28, 1.5], "O241": [0.2, -2.38, 0.6], "O237": [1.0, 2.04, -1.18], "Al150": [0.12, -2.22, -1.29], "O154": [-2.37, -1.4, 0.63], "Al201": [0.64, 0.79, -2.56], "Al223": [-0.17, 1.99, 2.08], "O198": [2.7, -1.09, 0.68], "O190": [-1.36, 0.49, 2.38], "O219": [0.7, 3.26, 1.08], "O251": [2.77, 0.3, -1.89], "O222": [-1.03, 1.0, -3.14], "O135": [-1.44, -2.4, -2.05], "O196": [3.21, 1.35, 0.47], "O112": [0.94, -0.62, -3.62], "O234": [-3.37, -0.42, -1.8], "O211": [1.59, -2.86, -2.05], "Al137": [2.5, -1.38, -2.83], "Al141": [3.83, -0.12, 1.73], "O162": [2.8, -0.03, 3.25], "O139": [0.69, 2.42, 3.57], "Al254": [4.07, 1.55, -1.17]}, "top, those over 0.1 Å from the start": {"H258": [0.0, 0.0, 0.0], "Al247": [1.96, 0.25, -0.29], "Al142": [-0.77, -1.13, 1.48], "Al150": [0.14, -2.34, -1.29], "Al201": [0.66, 0.85, -2.65], "Al223": [-0.29, 1.95, 2.08], "O190": [-1.51, 0.65, 2.61], "O219": [0.68, 3.15, 1.06]}, "end, those over 0.1 Å from the start": {"H258": [-0.55, -0.1, -0.93], "O227": [0.31, -0.48, -1.15], "Al247": [1.71, 0.37, -0.11], "Al142": [-0.73, -1.09, 1.51], "Al150": [0.11, -2.43, -1.27], "O154": [-2.28, -1.34, 0.64], "Al201": [0.76, 0.87, -2.71], "Al223": [-0.19, 1.88, 2.03], "O190": [-1.49, 0.6, 2.57], "O251": [2.64, 0.29, -1.86]}}, "run_times": ["r²SCAN relaxation in our DFT code (257 atoms): 99 s on 16 vCPUs (AMD EPYC).", "r²SCAN single point with a search for lower states in our DFT code, 4 runs (257 atoms): 109 to 451 s each on 32 vCPUs (AMD EPYC, AMD EPYC 9755, Intel Xeon).", "sketches of the reaction's routes from a model of springs: 4 s on 2 vCPUs (AMD EPYC).", "searches for saddles and their ends with a learned potential, and not DFT (257 atoms): 55 s on one shared H100.", "r²SCAN single point in our DFT code, 4 runs (257 atoms): 71 to 127 s each on 16 vCPUs (AMD EPYC, AMD EPYC 9755, AMD EPYC 9R45, Intel Xeon).", "r²SCAN relaxation of a reaction's end in our DFT code, 4 runs (257 atoms): 108 to 403 s each on 16 vCPUs (AMD EPYC, Intel Xeon).", "r²SCAN elastic band in our DFT code (257 atoms): 1,902 s on 32 vCPUs (Intel Xeon).", "HSE06 relaxation in our DFT code (257 atoms): 25 s on one H200.", "HSE06 single point with a search for lower states in our DFT code (257 atoms): 46 s on one H200.", "HSE06 relaxation of a reaction's end in our DFT code, 2 runs (257 atoms): 15 to 17 s each on one H100.", "HSE06 elastic band in our DFT code (257 atoms): 138 s on one H100.", "HSE06 single point with a search for lower states in our DFT code, 3 runs (257 atoms): 49 to 50 s each on one H100.", "HISS single point with a search for lower states in our DFT code, 3 runs (257 atoms): 68 to 87 s each on one H100.", "HISS single point with a search for lower states in our DFT code (257 atoms): 120 s on one H200.", "r²SCAN displacements of hydrogen in our DFT code, 3 runs (257 atoms): 702 to 1,186 s each on 16 vCPUs (Intel Xeon)."]}